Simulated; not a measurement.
{"formula": "Li3BaCrN3", "space_group": "R-3", "property": "magnetic ground state among collinear orders", "method": {"name": "r²SCAN", "program": "dft", "known_error": "On insulators without a U in our tests, it told rightly whether a magnet has a net moment or is an antiferromagnet in 124 of 135, missed measured ordered moments by 0.4 μB on average, and gave an order to 9 of 22 that really have none. Its competing phases and elements may have used any of our builds. Put on one zero, their energies agreed within 0.13 meV per atom in nine of ten, but about one magnetic run in fifty ended in another state."}, "notes": ["The moments are spins alone, and a site's is that within a sphere whose radius is about 0.4 of its atom's shortest bond.", "r²SCAN puts the magnetic metals Cr, Fe and Co too low in energy beside many of their compounds, so this crystal's energy above the hull may be too high."], "caution": "Some of these results are doubtful; see the notes after them.", "structure": {"cell": {"a": 5.906, "c": 19.764}, "sites": [["Li", "18f", 0.0257, 0.3905, 0.3679], ["Ba", "6c", 0, 0, 0.162], ["Cr", "6c", 0, 0, 0.4324], ["N", "18f", 0.0068, 0.2861, 0.5951]], "relaxed_in": "r²SCAN", "starting_structure": "a guess, made by putting other elements into a structure that a learned potential had relaxed, and scaling its cell"}, "values": {"magnetic_order": "antiferromagnetic", "kind_of_order_is_decided_in_this_method": true, "net_moment_μB_per_formula_unit": 0.0, "site_moments_μB": {"Cr": [0.5, -0.5]}, "list_of_orders": [{"order": "the ground state's order (spins opposed in none of the Cr–Cr pairs at 2.67 Å and 1/3 at 5.19 Å)", "energy_meV_per_magnetic_atom": -7.1}, {"order": "spins opposed in none of the Cr–Cr pairs at 2.67 Å and 2/3 at 5.19 Å", "energy_meV_per_magnetic_atom": -6.0}, {"order": "parallel spins", "energy_meV_per_magnetic_atom": 0}, {"order": "spins opposed in none of the Cr–Cr pairs at 2.67 Å and all at 5.19 Å", "energy_meV_per_magnetic_atom": 3.2}, {"order": "spins opposed in all of the Cr–Cr pairs at 2.67 Å and 1/3 at 5.19 Å (0.6 μB on Cr)", "energy_meV_per_magnetic_atom": 82}]}, "ground_state": {"method": "r²SCAN", "program": "dft", "energy_above_hull_meV_per_atom": 54}, "notes_on_the_results": {"notes": ["By their coarse meshes of k-points, the list's energies can be several meV off.", "Spins are parallel out to 2.67 Å, and opposed in 1/3 of the Cr–Cr pairs at 5.19 Å and in 2/3 at 5.91 Å.", "This is the lowest state found from 14 collinear starts. The list's distances and energies, per Cr, are from rougher runs with fewer k-points, on the structure relaxed from parallel spins. With the full k-points, and relaxed only where that promised a gain, this state lies 7.0 meV per Cr below parallel spins. Relaxing this order promised next to no gain, so its structure is the one to which the parallel start relaxed. The list leaves out further states, from +85 up. In the list, the state at +82 is a metal.", "Without a U, the gap in r²SCAN of a compound with moments on an open d shell can be several times too narrow."]}}